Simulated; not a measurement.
{"formula": "V4As3", "space_group": "C2/m", "property": "Bader charges", "method": {"name": "r²SCAN, with Bader's analysis of the density", "program": "our DFT code", "known_error": "In our tests on over 100 crystals, our DFT code's and VASP's mean charges of an element differed by 0.01 e in the median, and by about 0.3 e at most, in perchlorates, where our DFT code's match a calculation with all the electrons."}, "notes": ["Sites are numbered by element in the order of the structure's list, and are given only where an element's atoms differ by 0.05 e or more.", "A Bader charge is not an oxidation state: in a salt it's usually smaller, and in an alloy it also counts how the atoms share the space.", "Our own script averages the atoms' charges, and gives any maximum of the density on a bond between two like atoms of a non-metal or metalloid to those atoms.", "Electrons between the atoms, as in an electride, count as an atom's unless the density has a maximum there.", "The remaining notes are on the crystal's structure and ground state.", "r²SCAN can give a metal moments that are too large, or that the real one lacks, and can choose the wrong order.", "r²SCAN's large moments on V made several metals' volumes over 5% too large in our tests."], "structure": {"cell": {"a": 13.839, "b": 3.375, "c": 9.47, "beta": 100.52}, "sites": [["V", "2a", 0, 0, 0], ["V", "2c", 0, 0, 0.5], ["V", "4i", 0.2217, 0, 0.1614], ["V", "4i", 0.3457, 0, 0.5575], ["V", "4i", 0.4374, 0, 0.2814], ["As", "4i", 0.0686, 0, 0.2652], ["As", "4i", 0.1834, 0, 0.6527], ["As", "4i", 0.3643, 0, 0.0187]], "relaxed_in": "r²SCAN", "starting_structure": "a measured one from the Crystallography Open Database"}, "values": {"mean_charges_e": {"V": 0.99, "As": -1.32}, "charges_of_unlike_sites_e": {"V1": 1.16, "V2": 0.63, "V3": 1.15, "V4": 0.97, "V5": 0.93, "As1": -1.33, "As2": -1.43, "As3": -1.18}, "mean_basin_volumes_Å3": {"V": 11.1, "As": 21.4}}, "ground_state": {"method": "r²SCAN", "program": "our DFT code", "energy_above_hull_meV_per_atom": 0, "magnetic_order": "antiferromagnetic"}, "run_times": {"this_property": ["Our DFT code, r²SCAN single point with Bader charges (28 atoms, 216 k-points, spin-polarised): 2.6 min on 16 vCPUs (AMD EPYC)."]}}